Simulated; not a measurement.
{"formula": "Rb2Al2Si3O10", "space_group": "Fdd2", "property": "Pockels effect", "method": {"name": "r²SCAN perturbation theory for χ⁽²⁾, the Raman tensors, the Born charges and the vibrations at Γ, in a clamped cell at 0 K and at low optical frequency", "program": "The DFT code, with our own scripts for combining those by Veithen, Gonze and Ghosez's formula", "known_error": "In our tests on ten bulk crystals with gaps over 1.5 eV in r²SCAN, a main entry was typically 16% from the measured one and 0.6 to 1.3 times it, but three or four times off against films of AlN and GaN, and other entries were rougher."}, "notes": ["r is in Voigt's notation, with x, y and z along a, b and c. Symmetry gives the entries that aren't listed, and all change sign in the inverted crystal.", "Each largest value is over all polarisations of the light and directions of the field. The field's sense, which isn't given, is the one that makes r positive, and its parts' signs follow that.", "A field E changes the refractive index n by −n³rE/2.", "The remaining notes are on the crystal's structure and ground state.", "The gap in r²SCAN is typically 20 to 30% too narrow, by our tests."], "structure": {"cell": {"a": 17.266, "b": 18.605, "c": 6.522}, "sites": [["Rb", "16b", 0.0464, 0.187, 0], ["Al", "16b", 0.04, 0.0933, 0.4887], ["Si", "8a", 0, 0, 0.8714], ["Si", "16b", 0.1022, 0.4668, 0.7471], ["O", "16b", 0.0452, 0.0595, 0.7384], ["O", "16b", 0.0548, 0.4175, 0.9058], ["O", "16b", 0.0599, 0.1861, 0.4813], ["O", "16b", 0.0633, 0.459, 0.5171], ["O", "16b", 0.1033, 0.0501, 0.317]], "relaxed_in": "r²SCAN", "starting_structure": "a calculated one from the Materials Project"}, "values": {"largest_r_pm_per_V": 1.6, "largest_n3r_pm_per_V": 5.74, "largest_n3r_over_the_permittivity_along_the_field_pm_per_V": 0.8, "of_the_largest_r": {"light_polarised": "along c", "field": "along c", "electrons_part_pm_per_V": 0.09, "ions_part_pm_per_V": 1.51, "clamped_permittivity_along_the_field": 7.21, "vibrations_that_give_most": [{"frequency_cm-1": 37, "part_pm_per_V": 1.6, "kinetic_energy": "93% on Rb"}, {"frequency_cm-1": 86, "part_pm_per_V": 0.41, "kinetic_energy": "54% on O and 30% on Rb"}]}, "r_pm_per_V": {"r33": 1.6, "r13": 0.7, "r23": -0.6, "r51": 0.41, "r42": 0.05}, "electrons_parts_pm_per_V": {"r33": 0.09, "r13": -0.06, "r23": 0.01, "r51": -0.06, "r42": 0.01}, "ions_parts_pm_per_V": {"r33": 1.51, "r13": 0.76, "r23": -0.61, "r51": 0.47, "r42": 0.04}, "refractive_indices_for_light_polarised": {"along a": 1.514, "along b": 1.519, "along c": 1.53}}, "ground_state": {"method": "r²SCAN", "program": "dft", "energy_above_hull_meV_per_atom": 14, "magnetic_order": "none"}, "notes_on_the_results": {"notes": ["The electrons' response keeps r²SCAN's own gap, which is about 5.5 eV on its k-mesh, though a mesh can miss the band edges. The cell is clamped, as above its acoustic resonances, so the part that a piezoelectric strain adds is left out.", "An assumed error of 0.06 eV/Å² in the force constants could change the largest r by about 0.36 pm/V.", "The product n³r is largest for about the same light and field as r.", "The ratio of n³r to the clamped permittivity along the field is largest for about the same light and field as r."]}, "run_times": {"this_property": ["r²SCAN DFPT Raman tensors and χ⁽²⁾ with their ground state (34 atoms, 3×3×3 k-mesh, further k-points of its own for the field's response): 96 s on 16 vCPUs (Intel Xeon).", "r²SCAN DFPT Γ-point phonons, permittivity and Born charges with their ground state (34 atoms, 24 k-points, further k-points of its own for the field's response): 1.8 min on 16 vCPUs (Intel Xeon).", "Together these used 54 vCPU-minutes."]}}